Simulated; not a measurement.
{"formula": "Ca2Ge3", "space_group": "Cmcm", "property": "electric field gradients and quadrupole couplings", "method": {"name": "r²SCAN", "program": "dft", "known_error": "In our tests on 74 crystals, 83 quadrupole couplings of various elements lay typically 10% from the measured ones, and within 25% four times in five, though small ones can be far off."}, "notes": ["The gradients are for atoms at rest. Vzz is the tensor's principal value of largest size. A coupling is the size of eQVzz/h, for the isotope's tabulated quadrupole moment Q (Stone, IAEA, INDC(NDS)-0833, 2021). A site's number counts its element's sites in the structure's order."], "caution": "Some of these results are doubtful; see the notes after them.", "structure": {"cell": {"a": 4.436, "b": 27.255, "c": 3.984}, "sites": [["Ca", "4c", 0, 0.0763, 0.25], ["Ca", "4c", 0, 0.7968, 0.25], ["Ge", "4c", 0, 0.3753, 0.25], ["Ge", "4c", 0, 0.4726, 0.25], ["Ge", "4c", 0, 0.6827, 0.25]], "relaxed_in": "r²SCAN", "starting_structure": "a calculated one from the Alexandria database"}, "values": {"sites": {"Ca1": {"Vzz_1e21_V_per_m2": -1.31, "asymmetry": 0.32, "Vzz_axis": "along c", "isotope": "43Ca", "quadrupole_coupling_size_MHz": 1.29, "highest_NQR_line_MHz": 0.274}, "Ca2": {"Vzz_1e21_V_per_m2": 1.14, "asymmetry": 0.69, "Vzz_axis": "along b (towards a neighbouring Ge)", "isotope": "43Ca", "quadrupole_coupling_size_MHz": 1.12, "highest_NQR_line_MHz": 0.228}, "Ge1": {"Vzz_1e21_V_per_m2": -7.92, "asymmetry": 0.14, "isotope": "73Ge", "quadrupole_coupling_size_MHz": 37.6, "highest_NQR_line_MHz": 6.25}, "Ge2": {"Vzz_1e21_V_per_m2": 7.87, "asymmetry": 0.26, "isotope": "73Ge", "quadrupole_coupling_size_MHz": 37.3, "highest_NQR_line_MHz": 6.18}, "Ge3": {"Vzz_1e21_V_per_m2": -9.05, "asymmetry": 0.39, "isotope": "73Ge", "quadrupole_coupling_size_MHz": 42.9, "highest_NQR_line_MHz": 7.06}}}, "ground_state": {"method": "r²SCAN", "program": "dft", "energy_above_hull_meV_per_atom": 89, "magnetic_order": "none"}, "notes_on_the_results": {"notes": ["At Ge1, Ge2 and Ge3, a coarser mesh of k-points may change the gradient by up to a quarter, or by 0.04 × 10²¹ V/m² where it is small."]}, "run_times": {"this_property": ["r²SCAN single point with electric field gradients, 2 runs (10 atoms): 12 s (768 k-points) and 24 s (1,680 k-points) on 16 vCPUs (AMD EPYC)."]}}